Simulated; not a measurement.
{"material": "amorphous Hf₄₇Si₃₁Sr₁₆Al₆ oxide", "family": "amorphous high-κ oxides", "design": {"base": "Hf", "second": "Al", "second_percent": 6, "third": "Sr", "third_percent": 16, "fourth": "Si", "fourth_percent": 31, "nitrogen": 0}, "nominal_atomic_percent": {"Al": 2.14, "Hf": 16.73, "O": 64.41, "Si": 11.03, "Sr": 5.69}, "method": "One cell of this glass, which learned potentials quenched from the melt and DFT then relaxed. One cell's values scatter about the glass's. Springs kept the hot anions from pairing. So fast a quench leaves more disorder than a real glass has, and the composition may really crystallise or unmix. VASP then calculated the cells in r²SCAN+rVV10 at one k-point, without spin. A cell counts as relaxed if no force is over 0.15 eV/Å. A learned potential proposes how the ions follow a strain or a field, and directions in which it slides are pinned. That can leave one cell's modulus a fifth too high. The moduli are Voigt's averages, an upper bound. Neighbours are counted within 1.32 times the cation's usual distance to its three nearest anions, and their means are over the cations. The mean bond length averages each kind of bond's median. The formation energy is from the elements' crystals and molecules, whose runs had their own cutoff and k-meshes, with no correction. The electrons' responses are plain r²SCAN's. The spectrum is of independent electrons on a finer mesh, with the empty bands raised by HSE06's shift. Tauc's line is fitted where α is 30,000 to 200,000 per cm, and no gap is given where it ends well below the cells' lowest transitions. The index is at 633 nm, from ε∞ in a finite field, with that spectrum's dispersion.", "check_against_measurements": {"summary": "Against measurements on dense films and bulk glasses of oxides and oxynitrides, this method's mean error, and its root-mean-square error in a change, were: density 1% low and 5% (45 cases); Young's modulus 18% low and 21% (29 cases); index 1% high and 3% (34 cases); dielectric constant κ 3% low and 37% (76 cases); Tauc gap 13% low and 23% (31 cases, and 1 with no value). Over amorphous materials of all sorts, they were 1% high and 2% for 50 bond lengths, and 1% high and 13% for 53 coordination numbers. No formation energy or thermal conductivity was compared.", "properties": {"density": {"bar": "met", "least_change_taken_as_resolved": "12%"}, "Young's modulus": {"bar": "missed, with an error in a change of 21% (23% among films), against a bar of 11% and 64% for predicting no change", "least_change_taken_as_resolved": "26%"}, "refractive index": {"bar": "missed, with an error in a change of 4.1% among films, against a bar of 3.5% and 19% for predicting no change", "least_change_taken_as_resolved": "7%"}, "dielectric constant κ": {"bar": "missed, with an error in a change of 37% (45% among films), against a bar of 15% and 90% for predicting no change", "least_change_taken_as_resolved": "57%"}, "Tauc gap": {"bar": "missed, with an error in a change of 23%, against a bar of 9% and 39% for predicting no change", "least_change_taken_as_resolved": "26%"}, "mean bond length": {"bar": "missed, with an error in a change of 2.7% among films, against a bar of 2% and 22% for predicting no change", "least_change_taken_as_resolved": "4%"}, "mean coordination number": {"bar": "missed, with an error in a change of 13% (15% among films), against a bar of 10% and 69% for predicting no change", "least_change_taken_as_resolved": "17%"}}}, "atoms_in_the_cell": {"Al": 2, "Hf": 16, "O": 62, "Si": 11, "Sr": 5}, "density_g_per_cm3": 5.723, "youngs_modulus_gpa": 98.253, "mean_coordination": 5.294, "mean_bond_length_angstrom": 2.049, "formation_energy_ev_per_atom": -3.417, "bulk_modulus_gpa": 77.69, "shear_modulus_gpa": 38.106, "failures": [], "structure_from_the_learned_potential": {"cubic_cell_side_angstrom": 11.071, "positions_angstrom": {"Al": [[5.83, 3.713, 4.655], [3.609, 7.0, 9.821]], "Hf": [[1.687, 5.028, 8.186], [5.591, 4.938, 8.134], [2.806, 1.483, 9.008], [2.093, 1.143, 0.778], [8.895, 7.961, 0.775], [1.262, 2.563, 6.265], [0.143, 3.694, 3.02], [3.468, 1.704, 3.668], [7.983, 7.043, 7.498], [0.665, 6.18, 0.583], [5.858, 1.889, 7.084], [10.171, 2.061, 10.693], [4.303, 9.207, 4.374], [1.587, 9.104, 10.757], [9.114, 3.509, 7.825], [8.556, 1.709, 5.174]], "O": [[3.88, 0.796, 1.72], [11.06, 8.075, 0.631], [3.587, 8.798, 6.335], [5.991, 2.994, 8.732], [10.913, 0.882, 1.195], [4.216, 7.35, 3.96], [1.207, 5.196, 2.197], [4.436, 0.84, 8.141], [8.98, 3.763, 5.683], [10.003, 1.934, 3.537], [2.807, 1.676, 5.495], [9.186, 3.794, 9.955], [9.64, 5.969, 0.431], [5.056, 0.335, 3.79], [10.276, 3.578, 1.073], [5.123, 7.79, 10.151], [6.335, 0.343, 1.28], [1.694, 10.082, 1.499], [6.145, 10.98, 6.521], [8.65, 6.479, 5.516], [6.023, 5.363, 10.106], [8.325, 1.309, 0.031], [8.797, 8.049, 2.648], [6.32, 9.084, 4.7], [10.475, 1.548, 6.203], [0.021, 4.023, 7.474], [5.948, 6.795, 7.49], [6.678, 2.19, 4.915], [3.632, 5.514, 8.876], [7.057, 4.891, 4.211], [7.798, 4.981, 7.834], [5.279, 3.816, 6.362], [2.789, 8.224, 8.771], [2.495, 3.226, 7.791], [1.035, 1.995, 10.299], [1.123, 8.207, 3.547], [2.448, 7.258, 0.074], [7.622, 4.183, 1.1], [4.468, 3.399, 3.616], [9.916, 1.603, 8.724], [7.943, 1.942, 7.147], [0.919, 5.361, 9.908], [4.891, 9.341, 2.301], [1.773, 2.216, 2.535], [2.052, 6.526, 6.815], [3.47, 2.24, 10.704], [10.037, 10.311, 7.42], [7.748, 7.411, 9.538], [2.62, 10.396, 3.898], [0.997, 8.889, 6.906], [0.18, 9.309, 9.425], [1.118, 3.867, 4.77], [9.73, 4.95, 3.559], [8.199, 9.741, 0.183], [11.058, 10.542, 3.443], [8.417, 10.766, 5.102], [1.195, 0.857, 7.74], [7.013, 7.104, 0.849], [7.651, 8.93, 6.878], [9.957, 7.625, 7.737], [8.697, 0.066, 2.354], [2.504, 10.831, 10.237]], "Si": [[2.396, 8.103, 7.155], [7.902, 0.044, 0.922], [8.614, 5.056, 4.733], [5.108, 10.91, 2.225], [10.199, 0.579, 2.622], [1.401, 9.71, 3.093], [10.66, 0.702, 7.605], [6.474, 6.886, 10.422], [10.79, 8.956, 7.942], [8.991, 4.468, 0.429], [7.148, 9.981, 5.759]], "Sr": [[5.254, 9.387, 8.178], [5.93, 2.867, 0.077], [9.935, 8.514, 4.67], [6.513, 7.13, 3.152], [2.302, 6.117, 4.218]]}}, "structure_relaxed_by_dft": {"cubic_cell_side_angstrom": 11.049, "positions_angstrom": {"Al": [[5.808, 3.712, 4.634], [3.61, 6.97, 9.819]], "Hf": [[1.688, 5.021, 8.161], [5.586, 4.933, 8.109], [2.802, 1.483, 8.998], [2.073, 1.134, 0.774], [8.899, 7.94, 0.77], [1.274, 2.553, 6.257], [0.157, 3.677, 3.006], [3.452, 1.683, 3.662], [7.97, 7.025, 7.486], [0.681, 6.164, 0.581], [5.832, 1.892, 7.057], [10.143, 2.05, 10.659], [4.295, 9.196, 4.391], [1.599, 9.076, 10.732], [9.095, 3.495, 7.803], [8.535, 1.714, 5.148]], "O": [[3.854, 0.779, 1.709], [11.049, 8.059, 0.614], [3.594, 8.813, 6.353], [5.979, 2.994, 8.708], [10.873, 0.868, 1.18], [4.209, 7.336, 3.991], [1.222, 5.174, 2.193], [4.443, 0.833, 8.144], [8.959, 3.759, 5.672], [9.972, 1.931, 3.52], [2.851, 1.678, 5.512], [9.164, 3.79, 9.931], [9.634, 5.954, 0.436], [5.053, 0.319, 3.765], [10.257, 3.556, 1.072], [5.117, 7.781, 10.14], [6.294, 0.288, 1.221], [1.688, 10.055, 1.498], [6.129, 10.963, 6.498], [8.644, 6.47, 5.509], [6.006, 5.353, 10.092], [8.29, 1.312, 0.013], [8.796, 8.048, 2.647], [6.311, 9.064, 4.689], [10.448, 1.553, 6.174], [0.029, 4.001, 7.459], [5.935, 6.801, 7.48], [6.648, 2.187, 4.894], [3.627, 5.499, 8.855], [7.041, 4.889, 4.203], [7.776, 4.974, 7.817], [5.256, 3.828, 6.338], [2.768, 8.2, 8.78], [2.503, 3.219, 7.776], [1.026, 1.976, 10.261], [1.126, 8.192, 3.555], [2.457, 7.229, 0.1], [7.609, 4.176, 1.117], [4.449, 3.386, 3.594], [9.885, 1.594, 8.693], [7.918, 1.937, 7.12], [0.924, 5.345, 9.884], [4.851, 9.29, 2.296], [1.75, 2.192, 2.547], [2.064, 6.523, 6.796], [3.449, 2.257, 10.692], [10.002, 10.286, 7.379], [7.747, 7.389, 9.525], [2.612, 10.397, 3.905], [0.997, 8.881, 6.903], [0.181, 9.346, 9.412], [1.114, 3.855, 4.765], [9.715, 4.936, 3.54], [8.217, 9.717, 0.148], [11.025, 10.523, 3.433], [8.402, 10.751, 5.081], [1.19, 0.856, 7.72], [7.013, 7.093, 0.856], [7.648, 8.918, 6.87], [9.946, 7.601, 7.754], [8.648, 0.07, 2.338], [2.51, 10.81, 10.217]], "Si": [[2.397, 8.1, 7.156], [7.875, 0.033, 0.893], [8.602, 5.049, 4.716], [5.079, 10.858, 2.197], [10.156, 0.573, 2.609], [1.397, 9.699, 3.092], [10.632, 0.698, 7.573], [6.469, 6.874, 10.41], [10.764, 8.948, 7.937], [8.976, 4.457, 0.432], [7.14, 9.962, 5.747]], "Sr": [[5.258, 9.411, 8.209], [5.904, 2.881, 0.078], [9.912, 8.511, 4.676], [6.494, 7.12, 3.145], [2.296, 6.097, 4.218]]}}, "run_times": ["melt and quench on the learned potential PET-MAD-S 1.6 (with VASP's single points, to correct its pressure), 6 runs (96 to 101 atoms): 4,798 to 8,527 s each on 4 vCPUs (AMD EPYC, Intel Xeon).", "r²SCAN+rVV10 relaxation in VASP, 6 runs (96 to 101 atoms): 364 to 1,098 s each on 16 vCPUs (AMD EPYC, Intel Xeon).", "r²SCAN response to a field in VASP, 4 runs (98 to 101 atoms): 1,013 to 2,589 s each on 16 vCPUs (AMD EPYC, Intel Xeon).", "r²SCAN+rVV10 force constants in VASP, 4 runs (98 to 101 atoms): 713 to 1,023 s each on 16 vCPUs (AMD EPYC, Intel Xeon).", "r²SCAN+rVV10 elastic constants in VASP, 6 runs (96 to 101 atoms): 932 to 1,690 s each on 16 vCPUs (AMD EPYC, Intel Xeon).", "HSE06 levels in VASP, 4 runs (98 to 101 atoms): 258 to 290 s each on 16 vCPUs (AMD EPYC, Intel Xeon).", "r²SCAN optical spectrum in VASP, 4 runs (98 to 101 atoms): 534 to 1,189 s each on 16 vCPUs (AMD EPYC)."]}